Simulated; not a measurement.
{"series": "Core levels after adsorption of SiH2(NEt2)2 on β-Si₃N₄(0001)", "what_changes": "how the surface is ended", "about": "These values are gathered from the members' own records, and the series may have further members that aren't given here. A pair of members is compared in the methods that have both. The methods disagree on it if two put it in opposite orders, each by more than any stated margin, and it's otherwise too close to tell if one is within that margin. Signs are counted likewise. A percentage is null where the mean size is within the margin. Agreement between methods doesn't show that they're right.", "quantities": [{"quantity": "Si 2p3/2 binding energy from the clean face's vacuum level, in eV", "methods_and_checks": ["Plane-wave PAW DFT in VASP 6.6.1, as the difference of total energies with and without a core hole, corrected on a surface for the hole's periodic images. Each functional takes the same structure, which r²SCAN+rVV10 in our DFT code relaxed, mostly from a learned potential's proposal. Each element's binding energies are tied to one measured line, so the functionals' agreement on their size shows little, and it's their changes between members that test them. The runs have a frozen core, and on our test molecules r²SCAN's 2p shifts of Al, Si, P and S were on average 6 to 7% larger than all-electron PySCF's, by up to 0.6 eV, and some metals' were off by as large a share or more. A small shift whose initial- and final-state parts nearly cancel can be off by a larger one. A member with unlike atoms of an element gives the sort that its note names. Unless the quantity names an element, that atom can be of another element from one member to the next, as the one that binds comes first. Outside metals each face has its own zero, its vacuum level, so a change of binding energy between faces includes that of their potentials, and spectra wouldn't show it as it stands. Members can differ in their site and coverage, and their own records have the known errors."], "members": [{"member": "bare β-Si₃N₄(0001)", "note": "2p3/2 of Si in SiH2(NEt2)2, bonded to 2 H and 2 N, and to N of the surface; its own record has a doubt; its sort is unchecked against measurements", "r²SCAN": 106.76, "HSE06": 106.81, "PBEsol": 106.67}, {"member": "β-Si₃N₄(0001) with 6.0 NH₂ and 6.0 NH per nm²", "note": "2p3/2 of Si in SiH2(NEt2)2 (which has no bond to the surface), bonded to 2 H and 2 N; its sort is unchecked against measurements", "r²SCAN": 105.43, "HSE06": 105.47, "PBEsol": 105.34}], "agreement": {"margin": 0.1, "all methods": {"on_each_member's_sign": {"agree": 2, "disagree": 0}, "on_each_pair's_order": {"agree": 1, "disagree": 0}}, "HSE06 against r²SCAN": {"on_each_member's_sign": {"agree": 2, "disagree": 0}, "on_each_pair's_order": {"agree": 1, "disagree": 0}, "mean_difference": 0.045, "mean_absolute_difference_as_percent_of_the_mean_size": 0.0, "mean_absolute_difference_in_changes_between_members_as_percent_of_their_mean_size": 0.8}, "PBEsol against r²SCAN": {"on_each_member's_sign": {"agree": 2, "disagree": 0}, "on_each_pair's_order": {"agree": 1, "disagree": 0}, "mean_difference": -0.09, "mean_absolute_difference_as_percent_of_the_mean_size": 0.1, "mean_absolute_difference_in_changes_between_members_as_percent_of_their_mean_size": 0.0}}}, {"quantity": "shift from free SiH2(NEt2)2's Si bonded to 2 H and 2 N, in eV", "methods_and_checks": ["Plane-wave PAW DFT in VASP 6.6.1, as the difference of total energies with and without a core hole, corrected on a surface for the hole's periodic images. Each functional takes the same structure, which r²SCAN+rVV10 in our DFT code relaxed, mostly from a learned potential's proposal. Each element's binding energies are tied to one measured line, so the functionals' agreement on their size shows little, and it's their changes between members that test them. The runs have a frozen core, and on our test molecules r²SCAN's 2p shifts of Al, Si, P and S were on average 6 to 7% larger than all-electron PySCF's, by up to 0.6 eV, and some metals' were off by as large a share or more. A small shift whose initial- and final-state parts nearly cancel can be off by a larger one. A member with unlike atoms of an element gives the sort that its note names. Unless the quantity names an element, that atom can be of another element from one member to the next, as the one that binds comes first. Outside metals each face has its own zero, its vacuum level, so a change of binding energy between faces includes that of their potentials, and spectra wouldn't show it as it stands. Members can differ in their site and coverage, and their own records have the known errors."], "members": [{"member": "bare β-Si₃N₄(0001)", "note": "2p3/2 of Si in SiH2(NEt2)2, bonded to 2 H and 2 N, and to N of the surface; counted from free SiH2(NEt2)2's Si bonded to 2 H and 2 N; its own record has a doubt; its sort is unchecked against measurements", "r²SCAN": 0.64, "HSE06": 0.65, "PBEsol": 0.61}, {"member": "β-Si₃N₄(0001) with 6.0 NH₂ and 6.0 NH per nm²", "note": "2p3/2 of Si in SiH2(NEt2)2 (which has no bond to the surface), bonded to 2 H and 2 N; counted from free SiH2(NEt2)2's Si bonded to 2 H and 2 N; its sort is unchecked against measurements", "r²SCAN": -0.69, "HSE06": -0.69, "PBEsol": -0.72}], "agreement": {"margin": 0.1, "all methods": {"on_each_member's_sign": {"agree": 2, "disagree": 0}, "on_each_pair's_order": {"agree": 1, "disagree": 0}}, "HSE06 against r²SCAN": {"on_each_member's_sign": {"agree": 2, "disagree": 0}, "on_each_pair's_order": {"agree": 1, "disagree": 0}, "mean_difference": 0.005, "mean_absolute_difference_as_percent_of_the_mean_size": 0.8, "mean_absolute_difference_in_changes_between_members_as_percent_of_their_mean_size": 0.8}, "PBEsol against r²SCAN": {"on_each_member's_sign": {"agree": 2, "disagree": 0}, "on_each_pair's_order": {"agree": 1, "disagree": 0}, "mean_difference": -0.03, "mean_absolute_difference_as_percent_of_the_mean_size": 4.5, "mean_absolute_difference_in_changes_between_members_as_percent_of_their_mean_size": 0.0}}}, {"quantity": "N 1s binding energy from the clean face's vacuum level, in eV", "methods_and_checks": ["Plane-wave PAW DFT in VASP 6.6.1, as the difference of total energies with and without a core hole, corrected on a surface for the hole's periodic images. Each functional takes the same structure, which r²SCAN+rVV10 in our DFT code relaxed, mostly from a learned potential's proposal. Each element's binding energies are tied to one measured line, so the functionals' agreement on their size shows little, and it's their changes between members that test them. The runs have a frozen core, and on our test molecules r²SCAN's 2p shifts of Al, Si, P and S were on average 6 to 7% larger than all-electron PySCF's, by up to 0.6 eV, and some metals' were off by as large a share or more. A small shift whose initial- and final-state parts nearly cancel can be off by a larger one. A member with unlike atoms of an element gives the sort that its note names. Unless the quantity names an element, that atom can be of another element from one member to the next, as the one that binds comes first. Outside metals each face has its own zero, its vacuum level, so a change of binding energy between faces includes that of their potentials, and spectra wouldn't show it as it stands. Members can differ in their site and coverage, and their own records have the known errors."], "members": [{"member": "bare β-Si₃N₄(0001)", "note": "1s of N in SiH2(NEt2)2, bonded to 2 C and Si, and to Si of the surface; the mean of 1 at 404.67 and 1 at 405.15 in r²SCAN; its own record has a doubt; its sort is unchecked against measurements", "r²SCAN": 404.91, "HSE06": 404.99, "PBEsol": 405.05}, {"member": "β-Si₃N₄(0001) with 6.0 NH₂ and 6.0 NH per nm²", "note": "1s of N in SiH2(NEt2)2 (which has no bond to the surface), bonded to 2 C and Si; its sort is unchecked against measurements", "r²SCAN": 402.72, "HSE06": 402.74, "PBEsol": 402.85}], "agreement": {"margin": 0.1, "all methods": {"on_each_member's_sign": {"agree": 2, "disagree": 0}, "on_each_pair's_order": {"agree": 1, "disagree": 0}}, "HSE06 against r²SCAN": {"on_each_member's_sign": {"agree": 2, "disagree": 0}, "on_each_pair's_order": {"agree": 1, "disagree": 0}, "mean_difference": 0.05, "mean_absolute_difference_as_percent_of_the_mean_size": 0.0, "mean_absolute_difference_in_changes_between_members_as_percent_of_their_mean_size": 2.7}, "PBEsol against r²SCAN": {"on_each_member's_sign": {"agree": 2, "disagree": 0}, "on_each_pair's_order": {"agree": 1, "disagree": 0}, "mean_difference": 0.135, "mean_absolute_difference_as_percent_of_the_mean_size": 0.0, "mean_absolute_difference_in_changes_between_members_as_percent_of_their_mean_size": 0.5}}}, {"quantity": "shift from free SiH2(NEt2)2's N bonded to 2 C and Si, in eV", "methods_and_checks": ["Plane-wave PAW DFT in VASP 6.6.1, as the difference of total energies with and without a core hole, corrected on a surface for the hole's periodic images. Each functional takes the same structure, which r²SCAN+rVV10 in our DFT code relaxed, mostly from a learned potential's proposal. Each element's binding energies are tied to one measured line, so the functionals' agreement on their size shows little, and it's their changes between members that test them. The runs have a frozen core, and on our test molecules r²SCAN's 2p shifts of Al, Si, P and S were on average 6 to 7% larger than all-electron PySCF's, by up to 0.6 eV, and some metals' were off by as large a share or more. A small shift whose initial- and final-state parts nearly cancel can be off by a larger one. A member with unlike atoms of an element gives the sort that its note names. Unless the quantity names an element, that atom can be of another element from one member to the next, as the one that binds comes first. Outside metals each face has its own zero, its vacuum level, so a change of binding energy between faces includes that of their potentials, and spectra wouldn't show it as it stands. Members can differ in their site and coverage, and their own records have the known errors."], "members": [{"member": "bare β-Si₃N₄(0001)", "note": "1s of N in SiH2(NEt2)2, bonded to 2 C and Si, and to Si of the surface; the mean of 1 at 1.15 and 1 at 1.60 in r²SCAN; counted from free SiH2(NEt2)2's N bonded to 2 C and Si; its own record has a doubt; its sort is unchecked against measurements", "r²SCAN": 1.37, "HSE06": 1.41, "PBEsol": 1.34}, {"member": "β-Si₃N₄(0001) with 6.0 NH₂ and 6.0 NH per nm²", "note": "1s of N in SiH2(NEt2)2 (which has no bond to the surface), bonded to 2 C and Si; counted from free SiH2(NEt2)2's N bonded to 2 C and Si; its sort is unchecked against measurements", "r²SCAN": -0.82, "HSE06": -0.83, "PBEsol": -0.86}], "agreement": {"margin": 0.1, "all methods": {"on_each_member's_sign": {"agree": 2, "disagree": 0}, "on_each_pair's_order": {"agree": 1, "disagree": 0}}, "HSE06 against r²SCAN": {"on_each_member's_sign": {"agree": 2, "disagree": 0}, "on_each_pair's_order": {"agree": 1, "disagree": 0}, "mean_difference": 0.015, "mean_absolute_difference_as_percent_of_the_mean_size": 2.3, "mean_absolute_difference_in_changes_between_members_as_percent_of_their_mean_size": 2.3}, "PBEsol against r²SCAN": {"on_each_member's_sign": {"agree": 2, "disagree": 0}, "on_each_pair's_order": {"agree": 1, "disagree": 0}, "mean_difference": -0.035, "mean_absolute_difference_as_percent_of_the_mean_size": 3.2, "mean_absolute_difference_in_changes_between_members_as_percent_of_their_mean_size": 0.5}}}, {"quantity": "C 1s binding energy from the clean face's vacuum level, in eV", "methods_and_checks": ["Plane-wave PAW DFT in VASP 6.6.1, as the difference of total energies with and without a core hole, corrected on a surface for the hole's periodic images. Each functional takes the same structure, which r²SCAN+rVV10 in our DFT code relaxed, mostly from a learned potential's proposal. Each element's binding energies are tied to one measured line, so the functionals' agreement on their size shows little, and it's their changes between members that test them. The runs have a frozen core, and on our test molecules r²SCAN's 2p shifts of Al, Si, P and S were on average 6 to 7% larger than all-electron PySCF's, by up to 0.6 eV, and some metals' were off by as large a share or more. A small shift whose initial- and final-state parts nearly cancel can be off by a larger one. A member with unlike atoms of an element gives the sort that its note names. Unless the quantity names an element, that atom can be of another element from one member to the next, as the one that binds comes first. Outside metals each face has its own zero, its vacuum level, so a change of binding energy between faces includes that of their potentials, and spectra wouldn't show it as it stands. Members can differ in their site and coverage, and their own records have the known errors."], "members": [{"member": "bare β-Si₃N₄(0001)", "note": "1s of C in SiH2(NEt2)2, bonded to 2 H, N and C; the mean of 1 at 290.77 and 3 at 291.48 in r²SCAN; its own record has a doubt; its sort is unchecked against measurements", "r²SCAN": 291.3, "HSE06": 291.34, "PBEsol": 291.31}, {"member": "β-Si₃N₄(0001) with 6.0 NH₂ and 6.0 NH per nm²", "note": "1s of C in SiH2(NEt2)2 (which has no bond to the surface), bonded to 2 H, N and C; its sort is unchecked against measurements", "r²SCAN": 290.04, "HSE06": 290.07, "PBEsol": 290.01}], "agreement": {"margin": 0.1, "all methods": {"on_each_member's_sign": {"agree": 2, "disagree": 0}, "on_each_pair's_order": {"agree": 1, "disagree": 0}}, "HSE06 against r²SCAN": {"on_each_member's_sign": {"agree": 2, "disagree": 0}, "on_each_pair's_order": {"agree": 1, "disagree": 0}, "mean_difference": 0.035, "mean_absolute_difference_as_percent_of_the_mean_size": 0.0, "mean_absolute_difference_in_changes_between_members_as_percent_of_their_mean_size": 0.8}, "PBEsol against r²SCAN": {"on_each_member's_sign": {"agree": 2, "disagree": 0}, "on_each_pair's_order": {"agree": 1, "disagree": 0}, "mean_difference": -0.01, "mean_absolute_difference_as_percent_of_the_mean_size": 0.0, "mean_absolute_difference_in_changes_between_members_as_percent_of_their_mean_size": 3.2}}}, {"quantity": "shift from free SiH2(NEt2)2's C bonded to 2 H, N and C, in eV", "methods_and_checks": ["Plane-wave PAW DFT in VASP 6.6.1, as the difference of total energies with and without a core hole, corrected on a surface for the hole's periodic images. Each functional takes the same structure, which r²SCAN+rVV10 in our DFT code relaxed, mostly from a learned potential's proposal. Each element's binding energies are tied to one measured line, so the functionals' agreement on their size shows little, and it's their changes between members that test them. The runs have a frozen core, and on our test molecules r²SCAN's 2p shifts of Al, Si, P and S were on average 6 to 7% larger than all-electron PySCF's, by up to 0.6 eV, and some metals' were off by as large a share or more. A small shift whose initial- and final-state parts nearly cancel can be off by a larger one. A member with unlike atoms of an element gives the sort that its note names. Unless the quantity names an element, that atom can be of another element from one member to the next, as the one that binds comes first. Outside metals each face has its own zero, its vacuum level, so a change of binding energy between faces includes that of their potentials, and spectra wouldn't show it as it stands. Members can differ in their site and coverage, and their own records have the known errors."], "members": [{"member": "bare β-Si₃N₄(0001)", "note": "1s of C in SiH2(NEt2)2, bonded to 2 H, N and C; the mean of 1 at -0.37 and 3 at 0.31 in r²SCAN; counted from free SiH2(NEt2)2's C bonded to 2 H, N and C; its own record has a doubt; its sort is unchecked against measurements", "r²SCAN": 0.14, "HSE06": 0.14, "PBEsol": 0.13}, {"member": "β-Si₃N₄(0001) with 6.0 NH₂ and 6.0 NH per nm²", "note": "1s of C in SiH2(NEt2)2 (which has no bond to the surface), bonded to 2 H, N and C; counted from free SiH2(NEt2)2's C bonded to 2 H, N and C; its sort is unchecked against measurements", "r²SCAN": -1.12, "HSE06": -1.13, "PBEsol": -1.17}], "agreement": {"margin": 0.1, "all methods": {"on_each_member's_sign": {"agree": 2, "disagree": 0}, "on_each_pair's_order": {"agree": 1, "disagree": 0}}, "HSE06 against r²SCAN": {"on_each_member's_sign": {"agree": 2, "disagree": 0}, "on_each_pair's_order": {"agree": 1, "disagree": 0}, "mean_difference": -0.005, "mean_absolute_difference_as_percent_of_the_mean_size": 0.8, "mean_absolute_difference_in_changes_between_members_as_percent_of_their_mean_size": 0.8}, "PBEsol against r²SCAN": {"on_each_member's_sign": {"agree": 2, "disagree": 0}, "on_each_pair's_order": {"agree": 1, "disagree": 0}, "mean_difference": -0.03, "mean_absolute_difference_as_percent_of_the_mean_size": 4.8, "mean_absolute_difference_in_changes_between_members_as_percent_of_their_mean_size": 3.2}}}, {"quantity": "shift from free SiH2(NEt2)2's C bonded to 3 H and C, in eV", "methods_and_checks": ["Plane-wave PAW DFT in VASP 6.6.1, as the difference of total energies with and without a core hole, corrected on a surface for the hole's periodic images. Each functional takes the same structure, which r²SCAN+rVV10 in our DFT code relaxed, mostly from a learned potential's proposal. Each element's binding energies are tied to one measured line, so the functionals' agreement on their size shows little, and it's their changes between members that test them. The runs have a frozen core, and on our test molecules r²SCAN's 2p shifts of Al, Si, P and S were on average 6 to 7% larger than all-electron PySCF's, by up to 0.6 eV, and some metals' were off by as large a share or more. A small shift whose initial- and final-state parts nearly cancel can be off by a larger one. A member with unlike atoms of an element gives the sort that its note names. Unless the quantity names an element, that atom can be of another element from one member to the next, as the one that binds comes first. Outside metals each face has its own zero, its vacuum level, so a change of binding energy between faces includes that of their potentials, and spectra wouldn't show it as it stands. Members can differ in their site and coverage, and their own records have the known errors."], "members": [{"member": "bare β-Si₃N₄(0001)", "note": "1s of C in SiH2(NEt2)2, bonded to 3 H and C; the mean of 1 at -0.25 and 3 at 0.60 in r²SCAN; counted from free SiH2(NEt2)2's C bonded to 3 H and C; its own record has a doubt; its sort is unchecked against measurements", "r²SCAN": 0.39, "HSE06": 0.39, "PBEsol": 0.36}, {"member": "β-Si₃N₄(0001) with 6.0 NH₂ and 6.0 NH per nm²", "note": "1s of C in SiH2(NEt2)2 (which has no bond to the surface), bonded to 3 H and C; counted from free SiH2(NEt2)2's C bonded to 3 H and C; its sort is unchecked against measurements", "r²SCAN": -0.94, "HSE06": -0.94, "PBEsol": -0.99}], "agreement": {"margin": 0.1, "all methods": {"on_each_member's_sign": {"agree": 2, "disagree": 0}, "on_each_pair's_order": {"agree": 1, "disagree": 0}}, "HSE06 against r²SCAN": {"on_each_member's_sign": {"agree": 2, "disagree": 0}, "on_each_pair's_order": {"agree": 1, "disagree": 0}, "mean_difference": 0.0, "mean_absolute_difference_as_percent_of_the_mean_size": 0.0, "mean_absolute_difference_in_changes_between_members_as_percent_of_their_mean_size": 0.0}, "PBEsol against r²SCAN": {"on_each_member's_sign": {"agree": 2, "disagree": 0}, "on_each_pair's_order": {"agree": 1, "disagree": 0}, "mean_difference": -0.04, "mean_absolute_difference_as_percent_of_the_mean_size": 6.0, "mean_absolute_difference_in_changes_between_members_as_percent_of_their_mean_size": 1.5}}}]}